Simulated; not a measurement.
{"formula": "La4Co3CrO12", "space_group": "P-1", "property": "effective masses", "method": {"name": "r²SCAN+U without spin–orbit coupling or phonons, as the bare bands' conductivity masses, averaged over each edge's carriers at 300 K", "program": "The DFT code and BoltzTraP2 26.3.1"}, "notes": ["A carrier's mass is the harmonic mean over directions.", "The distance to the next band is the least at one k-point, among the states within 0.1 eV of the edge.", "A density-of-states mass is that of one band with both spins which would hold as many carriers.", "The moments are held in their order, which a real crystal may have lost at 300 K. Another order, even of nearly the same energy, can halve or double a heavy mass.", "The calculated cell is nearly 2 copies of a smaller one. That folds the bands, so the next band can be the same one, brought from another wavevector.", "These masses can depend strongly on the U, and with the same U two codes differed by a quarter in one of our tests. Real carriers in such a crystal may hop as small polarons, which are left out.", "The remaining notes are on the crystal's structure and ground state.", "In our tests on oxides, the gap in r²SCAN with a U missed measured ones by 0.5 eV on average, and was about as often too wide as too narrow.", "r²SCAN+U can choose the wrong magnetic order, or give one to a crystal that really has none."], "caution": "Some of these results are doubtful; see the notes after them.", "values": {"electron_mass_mₑ": 1.1, "electron_masses_by_direction_mₑ": {"along c": 0.73, "at 19° from [1−10]": 1.4, "at 19° from [110]": 1.8}, "electron_density_of_states_mass_mₑ": 1.1, "effective_density_of_conduction_states_at_300_K_per_cm3": 3e+19, "distance_to_the_next_conduction_band_of_its_spin_eV": 0.08, "distance_to_the_conduction_bottom_of_the_other_spin_eV": 0.05, "hole_mass_mₑ": 4.3, "hole_masses_by_direction_mₑ": {"at 21° from a": 2.4, "at 21° from the normal to the ac plane": 4.8, "at 2° from c": 17}, "hole_density_of_states_mass_mₑ": 3.5, "effective_density_of_valence_states_at_300_K_per_cm3": 1.6e+20, "distance_to_the_next_valence_band_of_its_spin_eV": 0.13, "distance_to_the_valence_top_of_the_other_spin_eV": 0.76}, "structure": {"cell": {"a": 5.409, "b": 5.462, "c": 7.669, "alpha": 89.95, "beta": 89.92, "gamma": 89.97}, "sites": [["La", "2i", -0.0155, 0.4957, 0.2477], ["La", "2i", 0.5169, -0.0026, 0.7518], ["Co", "1a", 0, 0, 0], ["Co", "1b", 0, 0, 0.5], ["Co", "1e", 0.5, 0.5, 0], ["Cr", "1h", 0.5, 0.5, 0.5], ["O", "2i", 0.0061, 0.9372, 0.2488], ["O", "2i", 0.2226, 0.271, 0.4677], ["O", "2i", 0.2671, 0.7674, 0.9659], ["O", "2i", 0.272, 0.7778, 0.5328], ["O", "2i", 0.2326, 0.267, 0.033], ["O", "2i", 0.5033, 0.5603, 0.2463]], "relaxed_in": "r²SCAN+U (U = 2.3 eV on Co and 1 eV on Cr)", "starting_structure": "a guess, made by putting other elements into another crystal's structure, and relaxing or resizing it with learned potentials"}, "ground_state": {"method": "r²SCAN+U", "program": "dft", "energy_above_hull_meV_per_atom": 0, "magnetic_order": "ferromagnetic"}, "notes_on_the_results": {"notes": ["The gap of these bands, 1.08 eV, is well under HSE06's, 2.26, but HSE06 can overstate the gaps of such compounds, so either may be the nearer."], "on_the_method": {"known_error": "We have no test on magnets or on bands as narrow as its holes', whose masses depend strongly on the functional and the U, and whose real carriers often hop as small polarons."}}, "run_times": {"this_property": ["r²SCAN+U single point with band energies, 5 runs (20 atoms, 180 k-points, spin-polarised): from 51 s (bands at 122 k-points) to 78 s (bands at 320 k-points) on 16 vCPUs (AMD EPYC), summing to 5.3 min.", "BoltzTraP2, band interpolation and Boltzmann transport (20 atoms, 7 bands, 646 irreducible k-points): 9 s on 4 vCPUs (AMD EPYC).", "Together these used 85 vCPU-minutes."]}}